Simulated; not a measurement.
{"formula": "InSiAs", "space_group": "Imm2", "property": "band gap", "method": {"name": "HSE06, without phonons or spin–orbit coupling, but for the values that name the coupling", "program": "dft", "known_error": "In our tests on 150 semiconductors to which it gave 1 to 4 eV, HSE06 missed the measured gap by 0.3 eV on average, and was up to about 1 eV too narrow in ionic ones."}, "notes": ["HSE06's band edges were sought on its k-mesh, at points where the ground state's bands lie at or near their edges, and where its own levels pointed to a narrower gap. So a place that symmetry doesn't fix is usually taken from those bands, and is only rough.", "Coordinates of k are in the reciprocal axes of the conventional cell."], "values": {"band_gap_eV": 1.17, "gap_type": "indirect", "valence_top_at": "Γ", "conduction_bottom_at": "near k = (0, 1, 0.33)", "least_direct_gap_eV": 1.24, "least_direct_gap_at": "Γ", "band_gap_with_spin_orbit_eV": 1.13}, "structure": {"cell": {"a": 4.079, "b": 12.426, "c": 5.942}, "sites": [["In", "4d", 0, 0.1576, 0], ["Si", "2a", 0, 0, 0.2834], ["Si", "2b", 0, 0.5, 0.9952], ["As", "4d", 0, 0.3431, 0.2215]], "relaxed_in": "r²SCAN+rVV10", "starting_structure": "a calculated one from the Alexandria database"}, "ground_state": {"method": "r²SCAN+rVV10", "program": "dft", "energy_above_hull_meV_per_atom": 93, "band_gap_eV": 0.82, "magnetic_order": "none"}, "notes_on_the_results": {"notes": ["The gap with spin–orbit coupling is HSE06's, less the 0.04 eV that the coupling takes from the gap in r²SCAN on this structure."]}, "run_times": {"this_property": ["HSE06 single point with band energies (6 atoms, 135 k-points, bands at 5 k-points): 54 s on 16 vCPUs (Intel Xeon).", "r²SCAN single point, 2 runs (6 atoms): 4 s (64 k-points) and 6 s (243 k-points) on 4 vCPUs.", "r²SCAN single point with band energies, 2 runs (6 atoms, 144 k-points): 6 s (bands at 11 k-points) and 17 s (bands at 163 k-points) on 4 vCPUs (Intel Xeon 6975P-C).", "r²SCAN+SOC single point with band energies (6 atoms, 120 k-points, with a search for the band edges over many further k-points): 17 s on 16 vCPUs (AMD EPYC).", "Together these used 21 vCPU-minutes.", "Of these, the runs added for a study of the band edges with spin–orbit coupling (methods run: r²SCAN, r²SCAN+SOC) used 6.7 vCPU-minutes.", "A calculation may also rest on runs that weren't added for it."]}}